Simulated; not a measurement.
{"material": "amorphous SiO₂/largely crystalline HfO₂ with an oxide layer of 75% Be and 25% Mg", "family": "dipole layers between amorphous silica and largely crystalline hafnia", "design": {"dopant": "Be", "codopant": "Mg", "share": 25}, "added_cations_1e14_per_cm2": {"Be": 5.44, "Mg": 1.81}, "method": "Learned potentials made this structure. NEP89 quenched the two films, and PET-MAD relaxed them, and then, with every mass set to 25 u, melted the middle of the stack at 5000 K, held it at 3200 K for 4.5 ps, cooled it to 1400 K in 9 ps and then to 100 K, and relaxed it. r²SCAN at 500 eV (PAW, Γ point, dipole correction) then relaxed it for up to 12 steps, towards 0.12 eV/Å. Atoms tagged 0 stayed where the potentials put them, and those tagged 2 moved as one body. The undoped stacks' and crystalline oxides' values were calculated beforehand in the DFT code, with the same PAW files. A threshold shift is the vacuum step of a blank, which is the same stack with a layer of HfO₂, less this stack's.", "check_against_measurements": "This method missed its check: for six elements, differences between mean shifts were 0.32 V off, where 0.25 was allowed and predicting no change gives 0.44. That supports a large change's direction, and not its size. The other quantities are unchecked. No measured shift was compared for Be.", "limits": "There is no silicon channel, gate metal or fixed charge, and the layer was put at the interface by hand. The potentials have no explicit long-range electrostatics. PET-MAD's energies favour large dipoles more than r²SCAN's do, so it probably exaggerates differences between layers. The slab's free faces can set its gap. The melt's height is fixed by an assumed volume for each oxide, which the added thickness mostly repeats.", "note": "This is one small glass. Its step scatters from glass to glass by 0.6 to 1.2 V, depending on the layer, so only the mean of many is a prediction. A state's shares are as the DFT code divides it among the atoms, and another division would give other shares.", "zero_of_the_shifts": "The blank only adds HfO₂ to HfO₂, which should shift nothing, yet its vacuum step lies 0.26 ± 0.05 V from that of the stack with no layer, for an unknown cause. So the zero of these shifts is unsure by about that much, and those from the blank were mostly more negative than the measured ones.", "threshold_shift_of_all_cells_V": {"mean": 0.016, "standard_error": 0.08, "cells": 127, "mean_from_the_stack_with_no_layer": 0.277}, "r2SCAN": {"vacuum_step_hafnia_less_silica_eV": -1.979, "slab_gap_eV": 4.052, "highest_filled_state_shares": {"O": 0.96, "Si": 0.01, "Hf": 0.03, "Be": 0.0, "Mg": 0.0}, "lowest_empty_state_shares": {"O": 0.39, "Si": 0.0, "Hf": 0.61, "Be": 0.0, "Mg": 0.0}, "threshold_shift_V": 0.352, "largest_force_left_eV_per_angstrom": 0.07, "dopants": {"Be": {"effective_coordination_number": 3.05, "oxygen_bond_angstrom": 1.559, "share_of_its_oxygens_on_Si": 0.62, "share_of_its_oxygens_on_Hf": 0.38}, "Mg": {"effective_coordination_number": 3.89, "oxygen_bond_angstrom": 2.003, "share_of_its_oxygens_on_Si": 0.75, "share_of_its_oxygens_on_Hf": 0.38}}, "Si_O_Si_bridges": 40, "oxygens_on_one_Si": 16, "O_O_bonds": 0}, "structure_from_the_learned_potentials": {"cell_angstrom": [10.5, 10.5, 28.0], "elements": "O O O Si O Si Si Si O O O O O O Si O Si Si O O O O O O Si O Si O O Si Si Si O Si O O O Si Si O O O O O O O O Si O O O Si O Si O O O O O O Si O Si O Si O Si O Si O Si O O O O O O O Hf O O O O O O Hf Hf Hf O Hf O Hf O O Hf O O O O O O O O O O Hf O O Hf O O O O Hf O Hf Hf O O O O Hf O Hf O O Hf O O O Hf Hf O O Hf Hf Hf Hf O Hf Hf O O Hf Be O Be Mg O Mg Be O O O O Be Be Be O O", "tags": "1010001111111110011110001100010101011111001110111010111000000010011100001121121121221222111112221212112112221122111122222121122111112122222122211111111111111111", "positions_angstrom": [[5.782, 7.385, 11.702], [4.009, 0.845, 5.909], [1.652, 2.045, 11.624], [4.506, 9.771, 6.024], [3.148, 3.468, 6.376], [2.521, 4.906, 6.972], [2.426, 6.007, 9.537], [8.892, 2.986, 9.379], [8.565, 10.222, 14.397], [9.488, 5.636, 11.649], [5.266, 3.501, 14.795], [7.005, 6.307, 16.727], [3.37, 6.13, 10.869], [8.857, 7.958, 15.572], [6.148, 3.58, 10.792], [4.399, 2.02, 8.269], [7.486, 9.611, 6.215], [4.669, 1.131, 9.644], [2.788, 10.4, 12.972], [3.325, 0.512, 10.307], [8.823, 8.078, 12.624], [7.993, 0.663, 6.074], [10.472, 0.589, 6.458], [8.596, 8.468, 5.801], [5.493, 7.342, 13.3], [7.832, 7.004, 10.281], [9.773, 7.464, 6.356], [3.448, 8.718, 5.312], [9.188, 4.302, 8.486], [2.275, 0.608, 11.526], [3.411, 1.947, 6.971], [9.08, 7.213, 11.312], [0.634, 7.739, 5.467], [1.315, 4.054, 13.906], [2.069, 1.305, 7.629], [1.12, 9.908, 11.412], [2.221, 7.74, 12.646], [7.838, 6.673, 15.35], [2.956, 6.318, 12.425], [7.471, 3.013, 10.084], [2.666, 6.396, 6.264], [0.243, 10.16, 8.854], [10.227, 7.96, 10.474], [1.136, 5.166, 9.936], [1.944, 5.174, 12.917], [9.349, 5.873, 6.284], [5.694, 10.321, 9.612], [1.628, 9.214, 12.817], [1.921, 7.56, 9.177], [8.902, 1.745, 8.352], [5.101, 2.367, 10.633], [9.834, 4.478, 6.997], [5.913, 5.087, 10.233], [6.307, 2.856, 13.778], [9.963, 3.202, 10.596], [1.863, 9.152, 7.152], [10.144, 7.732, 7.933], [6.03, 9.548, 5.442], [9.42, 3.087, 6.192], [0.948, 4.583, 7.146], [9.185, 1.55, 6.752], [3.348, 5.159, 8.33], [6.253, 6.68, 10.321], [7.209, 9.273, 7.778], [2.166, 7.961, 6.038], [6.372, 3.748, 12.392], [0.478, 8.427, 9.14], [0.021, 3.453, 13.131], [1.078, 0.036, 7.514], [4.611, 9.432, 7.621], [5.838, 8.989, 8.576], [5.655, 7.423, 8.964], [0.533, 4.26, 19.084], [1.401, 6.836, 16.585], [1.746, 4.301, 22.635], [8.939, 10.33, 16.91], [0.368, 7.801, 19.113], [4.185, 0.792, 22.685], [2.742, 9.375, 18.472], [0.901, 4.88, 15.283], [1.781, 2.554, 20.679], [6.112, 1.238, 13.72], [1.745, 0.801, 22.632], [6.998, 7.795, 22.636], [10.469, 0.885, 19.049], [5.623, 4.295, 21.162], [0.374, 4.297, 21.16], [8.291, 6.044, 22.26], [1.087, 9.492, 17.308], [10.284, 2.675, 18.054], [5.776, 7.47, 18.955], [1.278, 6.114, 18.516], [6.909, 1.74, 16.52], [4.188, 4.294, 22.686], [5.622, 0.793, 21.163], [9.436, 0.797, 22.688], [3.118, 4.71, 19.007], [1.783, 9.545, 20.678], [9.965, 2.466, 16.142], [9.438, 4.296, 22.685], [4.429, 9.337, 17.483], [6.762, 6.765, 14.145], [9.754, 2.548, 20.87], [6.673, 9.431, 16.191], [9.648, 5.774, 17.529], [8.289, 9.544, 22.261], [9.759, 9.549, 20.872], [4.506, 2.544, 20.872], [9.875, 9.541, 18.44], [3.92, 0.962, 15.65], [7.033, 6.046, 20.676], [9.757, 6.046, 20.866], [5.051, 8.776, 13.867], [3.669, 2.897, 15.831], [4.623, 2.834, 17.726], [8.484, 1.491, 15.39], [8.288, 2.546, 22.263], [4.508, 9.543, 20.87], [7.034, 9.54, 20.679], [6.997, 4.298, 22.632], [1.747, 7.794, 22.629], [6.284, 9.324, 18.184], [1.784, 6.042, 20.673], [6.587, 2.562, 18.311], [8.428, 3.325, 18.333], [4.508, 6.043, 20.869], [0.372, 0.799, 21.162], [6.115, 0.7, 19.019], [3.123, 0.68, 19.118], [3.05, 7.29, 18.633], [5.339, 10.385, 14.95], [2.996, 2.616, 18.889], [9.439, 7.794, 22.682], [1.894, 2.687, 17.308], [0.375, 7.795, 21.157], [5.626, 7.793, 21.163], [3.039, 6.043, 22.258], [3.038, 2.545, 22.261], [4.188, 7.793, 22.686], [7.85, 6.196, 18.517], [3.039, 9.542, 22.26], [7.031, 2.544, 20.68], [6.995, 0.794, 22.632], [4.434, 5.843, 18.152], [0.366, 2.727, 11.778], [8.221, 8.209, 18.519], [2.144, 5.694, 15.915], [8.846, 4.51, 13.233], [0.47, 9.125, 13.961], [0.467, 8.347, 15.771], [9.348, 9.114, 13.6], [4.246, 6.295, 13.404], [2.394, 2.993, 14.343], [7.904, 3.003, 14.153], [6.055, 4.651, 18.88], [10.022, 5.362, 16.027], [8.222, 9.396, 15.778], [10.372, 4.828, 10.611], [8.895, 5.497, 14.957], [3.521, 5.214, 16.404]]}, "structure_after_r2SCAN": {"cell_angstrom": [10.5, 10.5, 28.0], "elements": "O O O Si O Si Si Si O O O O O O Si O Si Si O O O O O O Si O Si O O Si Si Si O Si O O O Si Si O O O O O O O O Si O O O Si O Si O O O O O O Si O Si O Si O Si O Si O Si O O O O O O O Hf O O O O O O Hf Hf Hf O Hf O Hf O O Hf O O O O O O O O O O Hf O O Hf O O O O Hf O Hf Hf O O O O Hf O Hf O O Hf O O O Hf Hf O O Hf Hf Hf Hf O Hf Hf O O Hf Be O Be Mg O Mg Be O O O O Be Be Be O O", "tags": "1010001111111110011110001100010101011111001110111010111000000010011100001121121121221222111112221212112112221122111122222121122111112122222122211111111111111111", "positions_angstrom": [[5.83, 7.389, 11.688], [4.009, 0.845, 5.909], [1.577, 1.836, 11.549], [4.506, 9.771, 6.024], [3.148, 3.468, 6.376], [2.521, 4.906, 6.972], [2.437, 6.007, 9.521], [8.89, 2.984, 9.366], [8.737, 10.124, 14.326], [9.507, 5.573, 11.623], [5.442, 3.343, 14.759], [7.197, 6.19, 16.653], [3.425, 6.129, 10.82], [9.051, 7.822, 15.458], [6.158, 3.547, 10.786], [4.399, 2.02, 8.269], [7.486, 9.611, 6.215], [4.698, 1.12, 9.622], [2.846, 10.304, 12.896], [3.359, 0.453, 10.23], [8.826, 8.005, 12.578], [7.993, 0.663, 6.074], [10.472, 0.589, 6.458], [8.596, 8.468, 5.801], [5.586, 7.226, 13.283], [7.842, 6.921, 10.24], [9.773, 7.464, 6.356], [3.448, 8.718, 5.312], [9.188, 4.302, 8.486], [2.313, 0.46, 11.439], [3.411, 1.947, 6.971], [9.085, 7.139, 11.27], [0.634, 7.739, 5.467], [1.436, 3.931, 13.827], [2.069, 1.305, 7.629], [1.279, 9.659, 11.283], [2.378, 7.603, 12.742], [8.001, 6.558, 15.256], [3.079, 6.194, 12.393], [7.452, 3.005, 10.021], [2.666, 6.396, 6.264], [0.243, 10.16, 8.854], [10.224, 7.886, 10.438], [1.168, 5.146, 9.939], [2.072, 5.025, 12.817], [9.349, 5.873, 6.284], [5.735, 10.323, 9.603], [1.752, 9.069, 12.745], [1.932, 7.55, 9.158], [8.902, 1.745, 8.352], [5.098, 2.343, 10.64], [9.834, 4.478, 6.997], [5.895, 5.064, 10.276], [6.439, 2.668, 13.717], [9.963, 3.172, 10.582], [1.863, 9.152, 7.152], [10.144, 7.732, 7.933], [6.03, 9.548, 5.442], [9.42, 3.087, 6.192], [0.948, 4.583, 7.146], [9.185, 1.55, 6.752], [3.348, 5.159, 8.33], [6.257, 6.654, 10.303], [7.209, 9.273, 7.778], [2.166, 7.961, 6.038], [6.489, 3.629, 12.376], [0.488, 8.424, 9.139], [0.111, 3.368, 13.082], [1.078, 0.036, 7.514], [4.611, 9.432, 7.621], [5.838, 8.989, 8.576], [5.655, 7.423, 8.964], [0.803, 4.159, 18.965], [1.658, 6.761, 16.465], [2.035, 4.183, 22.515], [9.165, 10.19, 16.832], [0.658, 7.672, 18.991], [4.474, 0.674, 22.565], [3.017, 9.266, 18.318], [1.064, 4.78, 15.204], [2.07, 2.436, 20.558], [6.178, 1.063, 13.656], [2.034, 0.683, 22.511], [7.287, 7.677, 22.516], [10.724, 0.767, 18.935], [5.912, 4.177, 21.042], [0.664, 4.179, 21.039], [8.58, 5.926, 22.139], [1.334, 9.381, 17.184], [10.541, 2.568, 17.957], [6.037, 7.363, 18.854], [1.578, 6.002, 18.378], [7.142, 1.575, 16.434], [4.477, 4.176, 22.566], [5.912, 0.675, 21.043], [9.725, 0.678, 22.567], [3.423, 4.585, 18.921], [2.072, 9.427, 20.557], [10.206, 2.363, 16.051], [9.728, 4.178, 22.565], [4.715, 9.253, 17.341], [6.885, 6.65, 14.085], [10.043, 2.43, 20.749], [6.919, 9.266, 16.114], [9.875, 5.648, 17.398], [8.578, 9.425, 22.141], [10.048, 9.431, 20.752], [4.795, 2.425, 20.752], [10.149, 9.415, 18.332], [4.043, 0.823, 15.595], [7.322, 5.928, 20.556], [10.046, 5.928, 20.746], [5.104, 8.61, 13.941], [3.806, 2.754, 15.726], [4.876, 2.713, 17.598], [8.729, 1.366, 15.319], [8.577, 2.428, 22.142], [4.797, 9.424, 20.749], [7.323, 9.422, 20.558], [7.286, 4.18, 22.512], [2.036, 7.676, 22.509], [6.574, 9.201, 18.098], [2.073, 5.924, 20.553], [6.832, 2.447, 18.195], [8.674, 3.225, 18.217], [4.797, 5.925, 20.749], [0.661, 0.681, 21.042], [6.386, 0.586, 18.914], [3.395, 0.55, 19.009], [3.34, 7.182, 18.506], [5.492, 10.232, 14.971], [3.285, 2.498, 18.786], [9.728, 7.676, 22.562], [2.134, 2.576, 17.237], [0.664, 7.677, 21.037], [5.915, 7.675, 21.042], [3.328, 5.925, 22.138], [3.327, 2.427, 22.14], [4.477, 7.675, 22.566], [8.111, 6.058, 18.412], [3.328, 9.424, 22.14], [7.32, 2.426, 20.559], [7.284, 0.676, 22.512], [4.711, 5.728, 18.032], [0.376, 2.634, 11.722], [8.499, 8.065, 18.419], [2.337, 5.591, 15.792], [8.893, 4.374, 13.144], [0.561, 9.004, 13.848], [0.683, 8.226, 15.646], [9.46, 8.992, 13.521], [4.393, 6.11, 13.342], [2.52, 2.864, 14.244], [8.046, 2.799, 14.06], [6.316, 4.53, 18.778], [10.168, 5.203, 15.907], [8.44, 9.272, 15.692], [10.403, 4.793, 10.596], [9.016, 5.344, 14.866], [3.68, 5.085, 16.334]]}, "run_times": ["melt and quench of 2 cells with the learned potential PET-MAD, 64 runs (160 atoms): 1,995 to 9,053 s each on 4 vCPUs (AMD EPYC, Intel Xeon).", "r²SCAN relaxation, 128 runs (160 atoms): 138 to 1,126 s each on 16 vCPUs (AMD EPYC, Intel Xeon).", "HSE06 single point, 4 runs (160 atoms): 583 to 738 s each on 16 vCPUs (Intel Xeon)."]}